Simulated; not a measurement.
{"formula": "KMnCmWO6", "space_group": "P2_1", "property": "refractive index and optical absorption", "method": {"name": "r²SCAN+U by independent particles, moved to HSE06's gap, without excitons, local fields, phonons or spin–orbit coupling", "program": "dft", "known_error": "We have no test on magnets, and in our tests on 54 other crystals with direct gaps over 1.2 eV, it missed the refractive index measured below the gap by 3% on average."}, "notes": ["Spin–orbit coupling, which is left out, narrows the band gap by an estimated 0.07 eV, and may move the onsets by as much.", "The onsets share the error of HSE06's gap. We have no test on such magnets, and in our tests on four magnetic dioxides of actinides HSE06 missed the measured gap by 0.3 eV on average.", "The remaining notes are on the crystal's structure and ground state.", "Nearly all the compounds of Cm from which the hull is built are copies of like elements' compounds, so a missing competing phase is likelier than usual.", "In our tests on oxides, the gap in r²SCAN with a U missed measured ones by 0.5 eV on average, and was about as often too wide as too narrow.", "r²SCAN+U can choose the wrong magnetic order, or give one to a crystal that really has none."], "structure": {"cell": {"a": 5.575, "b": 5.656, "c": 8.168, "beta": 90.56}, "sites": [["K", "2a", 0.2457, 0, 0.002], ["Mn", "2a", 0.2537, 0.5261, 0.7548], ["Cm", "2a", 0.2547, 0.0688, 0.5007], ["W", "2a", 0.2378, 0.5171, 0.248], ["O", "2a", 0.0356, 0.2057, 0.7559], ["O", "2a", 0.0621, 0.231, 0.2413], ["O", "2a", 0.1641, 0.4887, 0.4954], ["O", "2a", 0.2903, 0.523, 0.0267], ["O", "2a", 0.4463, 0.7807, 0.3097], ["O", "2a", 0.4828, 0.8146, 0.689]], "relaxed_in": "r²SCAN+U (U = 1.7 eV on Mn and 3 eV on W)", "starting_structure": "a guess, made by putting other elements into another crystal's structure, with its cell estimated from like compounds, by learned potentials and a fit to DFT's volumes"}, "values": {"refractive_index_at_long_wavelengths": 2.17, "electronic_permittivity": 4.7, "refractive_index_at_589_nm": 2.25, "refractive_index_at_589_nm_by_polarisation": {"along c": 2.19, "along a": 2.27, "along b": 2.29}, "birefringence_at_long_wavelengths": 0.064, "birefringence_at_589_nm": 0.091, "abbe_number": 18, "onset_of_direct_absorption_at_1_per_μm_eV": 3.44, "onset_above_band_gap_eV": 0.35, "onset_of_direct_absorption_at_10_per_μm_eV": 3.61, "direct_absorption_at_589_nm_per_μm": 0, "efficiency_of_an_ideal_solar_cell_0.5_μm_thick_by_direct_absorption_percent": 1.4}, "ground_state": {"method": "r²SCAN+U", "program": "dft", "energy_above_hull_meV_per_atom": 0, "magnetic_order": "antiferromagnetic"}, "notes_on_the_results": {"notes": ["Every transition is moved up by 0.77 eV, which makes the least direct gap 3.39 eV, as in HSE06. The band gap in HSE06 is 3.09 eV, and without phonons nothing is absorbed between the two.", "The transition across r²SCAN+U's least direct gap is forbidden or nearly so: its Kane energy 2|p|²/m is under 0.01 eV. The first transition at that point whose mean Kane energy is 1 eV or more lies 2.09 eV higher.", "Some polarisation reaches 1 per μm at 3.43 eV, and at 3.54 eV all of them do, a spread of 0.11 eV. The first polarisation lies along b and the last at 11° from c, 90° apart.", "Up to 10 eV, the mean ε₂, smoothed by 0.1 eV, has peaks of 2.6 at 3.9 eV and 5.1 at 6.5 eV.", "Sunlight (AM1.5G) offers 1.4 mA/cm² above the band gap of 3.09 eV, of which a film 500 nm thick on a mirror, with no reflection at its front, absorbs 0.5 by direct transitions. With only the radiative loss of a perfect absorber with that gap, a film's efficiency would be 1.4%. With so indirect a gap a real film also absorbs with a phonon's help, as silicon does, and could be far more efficient.", "In a magnet one shift for all transitions is crude, and those within an ion's own shell, which colour many such crystals, are missing. If p, d or f levels of Cm and W form a band edge, spin–orbit coupling mixes them, which can brighten a weak or forbidden transition, though not one that parity forbids, and can shrink the spread between polarisations. r²SCAN+U misplaces the f levels of Cm, so the transitions from or to them are unreliable."]}, "run_times": {"this_property": ["HSE06 single point with band energies (40 atoms, 18 k-points, bands at 8 k-points, spin-polarised): 19 min on 32 vCPUs (Intel Xeon).", "r²SCAN+U single point with independent-particle optics, 2 runs (40 atoms, 84 k-points, spin-polarised): 3.4 min (1 k-point for the optics, 149 empty bands) and 2.3 h (201 empty bands, k·p interpolation between the k-points) on 16 vCPUs (Intel Xeon).", "Together these used 48 vCPU-hours."]}}